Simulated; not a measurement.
{"formula": "Zr2TaS6", "space_group": "C2/m", "property": "barrier to an atom's migration", "of": {"atom": "S", "mechanism": "vacancy", "path": "the easiest"}, "method": {"name": "r²SCAN+rVV10 in a supercell, on paths from nudged elastic bands in the learned potential PET-MAD", "program": "The DFT code, with UPET 0.3.1 and ASE 3.30 for the paths", "known_error": ""}, "notes": ["The barrier is the least energy, above the lowest form of one isolated vacancy, at which the hops that were found join into an endless path. The energy to make the vacancy, its binding to other defects, and zero-point motion are left out.", "The supercell has 45 atoms and repeats every 8.5 Å, with the crystal's lattice held. The vacancy is neutral, since the crystal is a metal.", "The potential's own figures and the size corrections come from structures that the learned potential PET-MAD relaxed and DFT didn't. The potential was trained on r²SCAN.", "Each energy has its own size correction, for the strain between the defect and its periodic copies, which the potential finds in a cell of 315 atoms.", "An element's sites are numbered in the order in which the structure lists them.", "The search follows a limited number of forms and hops, and can miss a lower path.", "Fixed settings of the search for hops, unless a run says otherwise: BFGS relaxes the defect's forms to 0.015 eV/Å or for 150 steps, whichever comes first. Each hop is first relaxed halfway along, in up to 5 of the roomiest ways past the atoms in between. Only hops that may bear on a barrier, and a few more, get a band, by one of those ways. Another way gets one only if its middle lies below that band's top, so a lower way can be missed. A band starts with 5 to 9 images between its ends, and has springs of 1 eV/Å² and the improved tangent. FIRE moves it to 0.3 eV/Å or for 25 steps, and then, with its top image climbing and looser limits for the others, to 0.04 eV/Å or for 80 steps. A band that passes a resting place is split there. A top image that hasn't settled is then moved on its own, by BFGS. A hop is given up if its ends relax to other places, if over 0.12 eV/Å is left on its top image, or if an atom jumps over 2.2 Å between images. In a larger cell BFGS relaxes each form and saddle to 0.01 eV/Å or for 110 steps, with a saddle kept from moving along its unstable mode, or along its band if none is found. It counts as lost there if its fastest atom's distance to one of its 4 nearest neighbours changes by over 0.3 Å. Any band still running 120 minutes into the search is stopped, and so is any relaxation at 180 minutes.", "Fixed settings of the denser bands in PET-MAD: up to 12 hops that still have no saddle, and may decide the easiest path or the barrier that was asked for, get such bands from two starts, and keep the lower. Those have 7 to 35 images between their ends, whatever number the run has set, and springs of 5 eV/Å². FIRE moves them whole for up to 250 steps, and only then do their top images climb, by BFGS. They are given up 220 minutes into the search, and in this potential the search's other two limits on time are 180 minutes longer than usual.", "Fixed settings of DFT's correction of a hop: it takes up to 10 quasi-Newton steps, which start from the potential's force constants and move no atom over 0.2 Å. They end once the next is predicted to change the energy by under 0.02 eV, or 0.06 after the last that is allowed, and that change is added. A saddle whose first forces reach 0.15 eV/Å (rms) is also tested by a step off it, if any step is left.", "The values leave out spin–orbit coupling."], "caution": "Some of these results are doubtful; see the notes after them.", "structure": {"cell": {"a": 13.332, "b": 3.551, "c": 8.526, "beta": 105.85}, "sites": [["Zr", "4i", 0.3337, 0, 0.6696], ["Ta", "2a", 0, 0, 0], ["S", "4i", 0.0228, 0, 0.2963], ["S", "4i", 0.3069, 0, 0.3599], ["S", "4i", 0.3665, 0, 0.9809]], "relaxed_in": "r²SCAN+rVV10", "starting_structure": "a calculated one from the Alexandria database"}, "values": {"barrier_eV": 1.21, "path_crosses_the_crystal": "along b", "hops_calculated_in_DFT": [{"between": "S3 and S3", "length_Å": 3.55, "direction": "along b", "saddle_above_the_lowest_form_eV": 1.21}], "neighbours_of_the_moving_atom": {"at_the_limiting_saddle": "1 Ta at 2.33 Å and 2 Zr at 2.65 to 2.99 Å", "nearest_other_atom_there": "S at 3.03 Å", "nearest_Ta_there_had_they_not_moved": "1.94 Å", "nearest_Ta_when_it_is_on_its_lattice_site": "2 at 2.49 Å"}, "size_correction_in_the_barrier_eV": -0.06, "by_the_learned_potential_alone": {"barrier_eV": 1.0, "energies_along_the_limiting_hop_without_size_correction_eV": [0.0, 0.37, 0.84, 1.06, 1.0, 1.06, 0.82, 0.35, 0.0], "limiting_hop_bows_by_Å": 0.4}}, "ground_state": {"method": "r²SCAN+rVV10", "program": "dft", "energy_above_hull_meV_per_atom": 36, "magnetic_order": "none"}, "notes_on_the_results": {"notes": ["As the potential relaxes it, without DFT, the vacancy is lowest at S3. It is 0.49 eV higher at S2 and 0.55 eV higher at S1.", "In the potential, and before any correction for the cell's size, the limiting hop has a resting place on the way, 0.05 eV below the saddle.", "On the potential's vacancy and saddle, r²SCAN+rVV10 found forces of 0.21 eV/Å (rms). Relaxing them in r²SCAN+rVV10 moved atoms by up to 0.20 Å. That took 3 steps for the vacancy and 1 step for the saddle.", "Of 22 candidate hops, the potential has a finished band for 9. The search dropped 4 of the 22 beforehand, for lying over about 5 eV halfway or for sliding to another resting place. With no correction for the cell's size, it has the limiting hop's top at 1.06 eV. The lowest hops that this calculation left to the potential are one from S3 to S3, of 3.49 Å in the ac plane, with its top at 0.88 eV; one from S3 to S2, of 3.64 Å, at 1.45 eV; one from S3 to S1, of 3.58 Å, at 1.55 eV. Those with no finished band include one from S3 to S1, of 3.42 Å, whose roughly relaxed middle lies at 1.90 eV.", "By the potential alone, on structures that it relaxed and with its size corrections, joining hops into one network in the (2 0 −1) plane takes 0.65 eV more than its own easiest path.", "Joining hops into one network in all three directions takes 2.10 eV, by a calculation that rests partly on structures which only the potential relaxed.", "To the potential this lattice is squeezed, with a mean pressure of 1.9 GPa, which can shift its own values.", "In the supercell the potential has 1.06 eV for the saddle that limits its own easiest path, and on the same structures, with no atom moved, a second potential, PET-OMat, has 1.29 eV."]}, "run_times": {"this_property": ["The learned potential PET-MAD, relaxations and nudged elastic bands for a vacancy's hops, then single points of the smaller cell in PET-OMat (44 atoms, at least 9 paths, minima and saddles relaxed again with 314 atoms): 6.9 min on 16 vCPUs (AMD EPYC).", "The learned potential PET-MAD, finite-difference Hessian to precondition DFT's steps, 2 runs (44 atoms): 38 to 44 s each on 4 vCPUs (AMD EPYC).", "r²SCAN+rVV10 single point, 7 runs (44 atoms, 75 k-points): 41 to 94 s each on 16 vCPUs (AMD EPYC), summing to 7.8 min.", "Together these used 4.0 vCPU-hours."]}}